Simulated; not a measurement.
{"series": "Ir in place of Co at the dislocations of Co", "what_changes": "the dislocation", "about": "These values are gathered from the members' own records, and the series may have further members that aren't given here. A pair of members is compared in the methods that have both. The methods disagree on it if two put it in opposite orders, each by more than any stated margin, and it's otherwise too close to tell if one is within that margin. Signs are counted likewise. A percentage is null where the mean size is within the margin. Agreement between methods doesn't show that they're right.", "quantities": [{"quantity": "the binding energy at the best place found, in eV (positive for attraction)", "methods_and_checks": ["Plane-wave PAW DFT, on periodic arrays of dislocations 1 to 4 nm apart. PBEsol relaxed the structures, or RPBE those of Fe, Co and Ni, and the other methods are single points. This kind of calculation narrowly missed its check against measurements. r²SCAN gave 9 of 13 bindings within a factor of 1.5 (median error 18%), while H in Al, N in Fe, O in Ta and Ag in Al were 36 to 70% too weak. Differences between like cases had 13 of 16 signs right, but a median error of 53%, where 50% was allowed. That covers only the hosts Al, Fe, Ni, Cu, Ag, Ta and W."], "members": [{"member": "basal ⟨a⟩ edge dislocation", "note": "Its record lists doubts.", "RPBE": 0.2, "r²SCAN": 0.15}, {"member": "prismatic ⟨a⟩ edge dislocation", "note": "Its record lists doubts."}]}]}